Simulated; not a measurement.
{"film": "amorphous La₂Hf₂O₇", "guest": "W", "method": "Plane-wave PAW DFT in our DFT code, at Γ, in fixed periodic cells with one added atom of the guest. Many starts were proposed by a learned potential, and r²SCAN found every structure here, with a cutoff of 330 eV, coarse grids and a held total spin. Energies are single points at those structures, with a free spin and the program's search for lower electronic states, in r²SCAN, r²SCAN+rVV10 and PBEsol at 570 eV, and in HSE06 and DD-PBE0 at 510 eV. (The cutoffs are smooth, and the program's warnings quote their upper ends, 10% higher.) Another method may prefer another site, spin or path than r²SCAN's. DD-PBE0 is PBE0 with 1/ε∞ of exact exchange, here 0.24. A full shell with a wide gap was tested for a magnetic state only in r²SCAN. There is no spin–orbit coupling, and no thermal or zero-point term. A cell's highest filled and lowest empty Kohn–Sham levels are given where they lie at the guest, shifted for its images, which can put them outside the gap.", "cells": "The film is modelled by 6 periodic cells, with no surface, which were chosen from 8 for a low energy and a wide gap. First the learned potential PET-MAD-S 1.6 quenched them from the melt at a median rate of about 80 K/ps, with springs to keep hot anions from pairing. r²SCAN, in an earlier build of our DFT code, then aged each by keeping whichever of over 100 local disturbances lowered it, and r²SCAN+rVV10 relaxed it to zero stress. This record uses 2 of them.", "check_against_measurements": "We found no measured energy of solution or charge level to check these against. Ten ions' bonds in silica, two silicate glasses and As₂Se₃ were a mean of 3.7% from those in X-ray absorption, and mostly too long, which missed our mark of 3%. The measured ions have compensating charges nearby, which these lack, and six are in a glass of another composition.", "known_errors": "Cells scatter by a median 0.14 eV, and in 10 trials another seed's first search moved the stablest energy by a mean of 0.15 eV (each about 6% of a typical one), and at worst by 0.65 eV. In cells four times as large, 9 energies at charge +1 moved by a mean of 0.02 eV (about 1%), 16 at +2 by 0.10 eV (2%), and 10 at higher charges by 0.25 eV (5%), and at worst by 0.53 eV. About a tenth of charged sites have a potential that is centred away from the guest, and can be further off. VASP's r²SCAN, at the same structures, differed from 21 energies of solution by a mean of 0.04 eV (1.5%). A search twice as hard found a site over 0.1 eV lower for 16 of 81 charges, and ended that much higher for 3. Real films have rarer and deeper sites, and other defects, than a few small cells do, and their density may differ.", "film_alone": {"atoms_in_a_cell": {"Hf": 20, "La": 20, "O": 70}, "density_g_per_cm3": 7.73, "r²SCAN_permittivity_at_Γ_as_a_median_of_three_cells": {"static": 21.91, "optical": 4.13}, "gap_at_Γ_eV": {"r²SCAN": 4.1, "r²SCAN+rVV10": 4.03, "PBEsol": 3.6, "HSE06": 5.19, "DD-PBE0": 5.84}}, "definitions": "An energy of solution is that of moving one atom from its own crystal (bcc W, relaxed in each semilocal method on a dense mesh), or from the vacuum, to the lowest site found in a cell. Any electrons go to or from the middle of that method's gap. A real contact sets another Fermi level, and each eV higher adds the charge × 1 eV, so a negative energy needn't mean that the metal dissolves. A charge is the whole cell's, and needn't be the guest's oxidation state. Its images are corrected by Kumagai and Oba's scheme. Charges from 0 to +6 were tried. A learned potential relaxed over 100 starts in a cell, in its voids and its bonds, and at each charge r²SCAN relaxed the lowest few and some others. In cell 1 r²SCAN also started from low sites found there for Ni, Ru and Mo. In cell 2 r²SCAN also started from low sites found there for Ru. The guest replaces no atom, so a slow reaction with the film could end lower. A charge has values only if r²SCAN leaves no loose electron, hole or spin in the film in at least half of the cells, though the film's own bonds may take up or give a pair of electrons. A level under 0 or over the gap lies in a band. Two of the film's atoms count as bonded up to 0.33 Å over their covalent radii's sum, unless both are Si, Ge, B or P and they share two or more N, O or C neighbours. A bond is listed as broken or made only if their distance also changes by over 0.5 Å, and a metal's contacts with metals, Si or Ge aren't listed.", "stablest_charge_at_mid-gap": {"r²SCAN": "+4", "r²SCAN+rVV10": "+4", "PBEsol": "+4", "HSE06": "+4", "DD-PBE0": "+4"}, "its_mean_energy_of_solution_eV": {"from_its_crystal": {"r²SCAN": 1.04, "r²SCAN+rVV10": 0.78, "PBEsol": 1.05}, "from_the_free_atom": {"r²SCAN": -6.88, "r²SCAN+rVV10": -7.57, "PBEsol": -8.09, "HSE06": -7.11, "DD-PBE0": -7.17}}, "references'_moments_μB": {"the_free_atom": 6.0}, "mean_charge_levels_over_the_valence_edge_eV": {"r²SCAN": {"+6/+4": 1.79, "+4/+3": 2.48, "+3/+2": 2.85, "+2/0": 3.34}, "r²SCAN+rVV10": {"+6/+4": 1.77, "+4/+3": 2.46, "+3/+2": 2.83, "+2/0": 3.33}, "PBEsol": {"+6/+4": 1.62, "+4/+3": 2.44, "+3/+2": 2.47, "+2/+1": 2.87, "+1/0": 2.89}, "HSE06": {"+6/+4": 2.48, "+4/+3": 3.2, "+3/+2": 3.63, "+2/0": 4.04}, "DD-PBE0": {"+6/+4": 2.8, "+4/+3": 3.53, "+3/+2": 3.96, "+2/0": 4.39}}, "methods_agree_on": {"the_stablest_charge": true, "the_sign_from_its_crystal": true, "the_sign_from_the_free_atom": true}, "by_charge": {"0": {"mean_from_its_crystal_eV": {"r²SCAN": 4.83, "r²SCAN+rVV10": 4.68, "PBEsol": 4.53}, "mean_from_the_free_atom_eV": {"r²SCAN": -3.09, "r²SCAN+rVV10": -3.68, "PBEsol": -4.61, "HSE06": -2.58, "DD-PBE0": -2.6}, "r²SCAN_lowest_sites": {"cell 1": {"film's_bonds_changed": {"broken": {"Hf–O": 1, "La–O": 4}, "made": {"La–O": 1}}, "guest's_Bader_charge_e": 0.76, "cell's_moment_μB": 2.0, "guest's_Hirshfeld_moment_μB": 1.09, "highest_filled_level": {"over_the_film's_valence_edge_eV": 2.82, "share_on_the_guest": 0.45}}, "cell 2": {"film's_bonds_changed": {"broken": {"Hf–O": 2, "La–O": 3}, "made": {"Hf–O": 3, "La–O": 2}}, "guest's_Bader_charge_e": 0.67, "cell's_moment_μB": 2.0, "guest's_Hirshfeld_moment_μB": 1.08, "highest_filled_level": {"over_the_film's_valence_edge_eV": 2.79, "share_on_the_guest": 0.5}}}}, "+1": {"mean_from_its_crystal_eV": {"r²SCAN": 3.56, "r²SCAN+rVV10": 3.37, "PBEsol": 3.44}, "mean_from_the_free_atom_eV": {"r²SCAN": -4.37, "r²SCAN+rVV10": -4.99, "PBEsol": -5.71, "HSE06": -3.99, "DD-PBE0": -4.04}, "r²SCAN_lowest_sites": {"cell 1": {"charge_correction_in_that_eV": 0.03, "film's_bonds_changed": {"broken": {"La–O": 3}, "made": {"La–O": 3}}, "neighbours_Å": "O 1.91, O 1.97, O 2.11, O 2.19, La 2.86", "guest's_Bader_charge_e": 1.12, "cell's_moment_μB": 1.0, "guest's_Hirshfeld_moment_μB": 0.63, "highest_filled_level": {"over_the_film's_valence_edge_eV": 2.86, "share_on_the_guest": 0.5}}, "cell 2": {"film's_bonds_changed": {"broken": {"Hf–O": 1, "La–O": 22}, "made": {"Hf–O": 3, "La–O": 19}}, "guest's_Bader_charge_e": 1.02, "cell's_moment_μB": 1.0, "guest's_Hirshfeld_moment_μB": 0.54, "highest_filled_level": {"over_the_film's_valence_edge_eV": 2.95, "share_on_the_guest": 0.46}, "lowest_empty_level": {"over_the_film's_valence_edge_eV": 3.87, "share_on_the_guest": 0.36}}}}, "+2": {"mean_from_its_crystal_eV": {"r²SCAN": 2.26, "r²SCAN+rVV10": 2.05, "PBEsol": 2.36}, "mean_from_the_free_atom_eV": {"r²SCAN": -5.66, "r²SCAN+rVV10": -6.31, "PBEsol": -6.79, "HSE06": -5.47, "DD-PBE0": -5.53}, "r²SCAN_lowest_sites": {"cell 1": {"charge_correction_in_that_eV": 0.16, "film's_bonds_changed": {"broken": {"Hf–O": 1, "La–O": 3}, "made": {"La–O": 3}}, "neighbours_Å": "O 1.85, O 1.90, O 2.09, O 2.40, La 2.94, La 3.52", "guest's_Bader_charge_e": 1.37, "cell's_moment_μB": 0, "highest_filled_level": {"over_the_film's_valence_edge_eV": 2.59, "share_on_the_guest": 0.61}, "atoms_within_3.6_Å_of_the_guest_xyz": "O 1.73 0.62 0.23; O -1.84 -0.37 0.23; O 0.41 -1.28 1.60; O -0.28 1.64 -1.73; La -0.73 2.74 0.75; Hf 2.37 -0.57 2.05; O -0.61 -2.74 -1.70; La 0.90 -3.23 -0.07; La 1.00 -1.44 -3.05"}, "cell 2": {"charge_correction_in_that_eV": 0.18, "film's_bonds_changed": {"broken": {"Hf–O": 2, "La–O": 19}, "made": {"Hf–O": 1, "La–O": 17}}, "neighbours_Å": "O 1.82, O 1.92, O 1.98, O 2.83, O 2.87, La 3.42", "guest's_Bader_charge_e": 1.31, "cell's_moment_μB": 0, "highest_filled_level": {"over_the_film's_valence_edge_eV": 2.03, "share_on_the_guest": 0.53}, "lowest_empty_level": {"over_the_film's_valence_edge_eV": 3.51, "share_on_the_guest": 0.48}}}}, "+3": {"mean_from_its_crystal_eV": {"r²SCAN": 1.47, "r²SCAN+rVV10": 1.23, "PBEsol": 1.69}, "mean_from_the_free_atom_eV": {"r²SCAN": -6.46, "r²SCAN+rVV10": -7.12, "PBEsol": -7.45, "HSE06": -6.5, "DD-PBE0": -6.57}, "r²SCAN_lowest_sites": {"cell 1": {"charge_correction_in_that_eV": 0.44, "film's_bonds_changed": {"broken": {"Hf–O": 1, "La–O": 4}, "made": {"La–O": 4}}, "guest's_Bader_charge_e": 1.75, "cell's_moment_μB": 1.0, "guest's_Hirshfeld_moment_μB": 0.75, "highest_filled_level": {"over_the_film's_valence_edge_eV": 1.78, "share_on_the_guest": 0.62}, "lowest_empty_level": {"over_the_film's_valence_edge_eV": 3.43, "share_on_the_guest": 0.51}}, "cell 2": {"charge_correction_in_that_eV": 0.41, "film's_bonds_changed": {"broken": {"Hf–O": 2, "La–O": 21}, "made": {"Hf–O": 3, "La–O": 20}}, "neighbours_Å": "O 1.84, O 1.89, O 2.02, O 2.07", "guest's_Bader_charge_e": 1.76, "cell's_moment_μB": 1.0, "guest's_Hirshfeld_moment_μB": 0.72, "highest_filled_level": {"over_the_film's_valence_edge_eV": 1.43, "share_on_the_guest": 0.58}, "lowest_empty_level": {"over_the_film's_valence_edge_eV": 3.06, "share_on_the_guest": 0.51}}}}, "+4": {"mean_from_its_crystal_eV": {"r²SCAN": 1.04, "r²SCAN+rVV10": 0.78, "PBEsol": 1.05}, "mean_from_the_free_atom_eV": {"r²SCAN": -6.88, "r²SCAN+rVV10": -7.57, "PBEsol": -8.09, "HSE06": -7.11, "DD-PBE0": -7.17}, "r²SCAN_lowest_sites": {"cell 1": {"charge_correction_in_that_eV": 1.03, "film's_bonds_changed": {"broken": {"Hf–O": 1, "La–O": 5}, "made": {"La–O": 3}}, "neighbours_Å": "O 1.83, O 1.85, O 1.88, O 1.90, La 3.28", "guest's_Bader_charge_e": 2.13, "cell's_moment_μB": 0, "highest_filled_level": {"over_the_film's_valence_edge_eV": 1.03, "share_on_the_guest": 0.52}, "lowest_empty_level": {"over_the_film's_valence_edge_eV": 3.19, "share_on_the_guest": 0.44}}, "cell 2": {"charge_correction_in_that_eV": 0.87, "film's_bonds_changed": {"broken": {"Hf–O": 1, "La–O": 19}, "made": {"Hf–O": 3, "La–O": 16}}, "neighbours_Å": "O 1.82, O 1.86, O 2.00, O 2.06, O 2.16", "guest's_Bader_charge_e": 2.22, "cell's_moment_μB": 0, "highest_filled_level": {"over_the_film's_valence_edge_eV": 1.4, "share_on_the_guest": 0.5}, "lowest_empty_level": {"over_the_film's_valence_edge_eV": 3.2, "share_on_the_guest": 0.43}}}}}, "run_times": ["the guest's starting places, by geometry alone, 2 runs: 5 to 7 s each on 4 vCPUs (AMD EPYC 9755).", "relaxations with a learned potential, and not DFT, 28 runs (111 atoms): 7 to 24 s each on one shared H100.", "relaxations at each charge, in r²SCAN at the searches' cutoff, in our DFT code, 2 runs (111 atoms): 488 to 503 s each on one H100.", "relaxations at each charge, in r²SCAN at the searches' cutoff, in our DFT code, 16 runs (111 atoms): 509 to 12,490 s each on 4 vCPUs (AMD EPYC 9755).", "single points in r²SCAN, then r²SCAN+rVV10, then PBEsol, with the search for lower states, in our DFT code, 16 runs (110 to 111 atoms): 335 to 1,664 s each on 8 vCPUs (AMD EPYC 9755, Intel Xeon).", "single points in HSE06, then DD-PBE0, with the search for lower states, in our DFT code, 16 runs (110 to 111 atoms): 18 to 91 s each on one H100.", "relaxations of the film with the guest taken out, in r²SCAN at the searches' cutoff, in our DFT code, 2 runs (110 atoms): 1,878 to 2,793 s each on 4 vCPUs (AMD EPYC 9755).", "single points in r²SCAN, with the search for lower states, in our DFT code, 3 runs (110 atoms): 169 to 882 s each on 8 vCPUs (AMD EPYC 9755).", "the free atom in r²SCAN, in our DFT code (1 atoms): 44 s on 8 vCPUs (AMD EPYC).", "the free atom in r²SCAN+rVV10, in our DFT code (1 atoms): 45 s on 8 vCPUs (AMD EPYC).", "the free atom in PBEsol, in our DFT code (1 atoms): 18 s on 8 vCPUs (AMD EPYC).", "the free atom in HSE06, in our DFT code (1 atoms): 46 s on 8 vCPUs (AMD EPYC).", "the free atom in DD-PBE0, in our DFT code (1 atoms): 94 s on 8 vCPUs (Intel Xeon).", "the guest's own crystal, relaxed in r²SCAN, in our DFT code (1 atoms): 10 s on 8 vCPUs (AMD EPYC).", "the guest's own crystal, relaxed in r²SCAN+rVV10, in our DFT code (1 atoms): 9 s on 8 vCPUs (AMD EPYC).", "the guest's own crystal, relaxed in PBEsol, in our DFT code (1 atoms): 8 s on 8 vCPUs (AMD EPYC)."]}